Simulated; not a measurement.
{"formula": "PtSnP", "space_group": "P2_1/c", "property": "Mössbauer parameters", "of": {"nucleus": "119Sn"}, "method": {"name": "r²SCAN", "program": "dft", "known_error": "These runs use's own PAW data, which differ from the ground state's."}, "notes": ["The parameters are for atoms at rest. Velocities are for the γ ray of 23.87 keV. The splitting has the sign of eQVzz, for the excited level's tabulated quadrupole moment Q of −132 mb (Stone, IAEA, INDC(NDS)-0833, 2021).", "The isomer shift is against CaSnO₃ or SnO₂, from the density at the nucleus by a straight line that is fitted to the measured shifts of 27 sites. How well it ranks similar crystals hasn't been tested.", "Spin–orbit coupling is left out, which can move the gradients at and beside Pt and Sn. In our tests it moved some heavy elements' by next to nothing, and Bi's in Bi₂Se₃ by over half."], "caution": "The crystal's structure or ground state is in some doubt; see the notes after the results.", "values": {"sites": {"Sn": {"isomer_shift_mm_per_s": 1.98, "quadrupole_splitting_mm_per_s": 0.73, "Vzz_1e21_V_per_m2": -8.53, "asymmetry": 0.4, "Vzz_axis": "towards a neighbouring Pt"}}}, "structure": {"cell": {"a": 6.33, "b": 6.295, "c": 6.351, "beta": 113.52}, "sites": [["Pt", "4e", 0.2058, 0.0175, 0.2037], ["Sn", "4e", 0.3425, 0.6265, 0.1404], ["P", "4e", 0.153, 0.1327, 0.8256]], "relaxed_in": "r²SCAN", "starting_structure": "a calculated one from the Alexandria database"}, "ground_state": {"method": "r²SCAN", "program": "dft", "energy_above_hull_meV_per_atom": 62, "magnetic_order": "none"}, "notes_on_the_results": {"notes": ["By Löwdin's projections in the DFT code, Sn's valence shell holds 1.49 s and 2.46 p electrons, of which the p orbital along the axis of Vzz holds 0.90 electrons, and the two across it 0.78 each on average. These counts move charge from anions to cations, so they compare only between sites with like neighbours, and to about 0.03 electron. In our tests an imbalance of under 0.2 electron followed the gradient poorly. In a few test crystals an s electron was worth about +3.6 mm/s of shift, and a p electron −0.4.", "The remaining notes are on the crystal's structure and ground state.", "The ground state's bands, in r²SCAN, touch or overlap only slightly, and that functional can close a real gap."]}, "run_times": {"this_property": ["r²SCAN single point with electric field gradients (12 atoms, 810 k-points): 3.3 min on 4 vCPUs (Intel Xeon).", "r²SCAN single point with electric field gradients on a coarser k-mesh as a check (12 atoms, 392 k-points): 64 s on 4 vCPUs (Intel Xeon).", "r²SCAN single point (12 atoms, 180 k-points): 29 s on 4 vCPUs (AMD EPYC).", "Together these used 19 vCPU-minutes."]}}